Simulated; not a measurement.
{"formula": "YCo2", "space_group": "P6/mmm", "property": "magnetic moments under pressure", "method": {"name": "r²SCAN, from cells of slightly less and more volume with the shape and atoms relaxed, at 0 K", "program": "dft", "known_error": "In our tests of r²SCAN on three strongly magnetic metals, the net moment's fall with pressure was within 12% of the measured one in two of them, but three times too small in YFe₂, and in 29 crystals whose d ln m/d ln V was 1 or more, another meta-GGA found no magnetic order in half, and typically differed by a factor of two in the rest."}, "notes": ["The remaining notes are on the crystal's structure and ground state.", "r²SCAN puts the magnetic metals Cr, Fe and Co too low in energy beside many of their compounds, so one that has been made can seem unstable, most of all where that element is among its competing phases.", "r²SCAN can give a metal moments that are too large, or that the real one lacks, and can choose the wrong order."], "values": {"log_moment_slope_with_log_volume": 0.89, "hydrostatic_bulk_modulus_GPa": 104}, "structure": {"cell": {"a": 3.881, "c": 4.041}, "sites": [["Y", "1a", 0, 0, 0], ["Co", "2d", "1/3", "2/3", 0.5]], "relaxed_in": "r²SCAN", "starting_structure": "a calculated one from the Alexandria database"}, "ground_state": {"method": "r²SCAN", "program": "dft", "energy_above_hull_meV_per_atom": 23, "magnetic_order": "antiferromagnetic"}, "notes_on_the_results": {"notes": ["With 2% less and more volume (steps of 0.02 in ln V), and the shape and atoms relaxed, in the same magnetic order, the pressure changes by +2.16 and −1.99 GPa, which is a bulk modulus of 104 GPa. Each 1% of volume changes a by 0.26% and c by 0.47%.", "The integral of the spin density's size, which is 1.37 μB per atom, changes by −1.81% when squeezed and by +1.75% when stretched, so d ln m/d ln V is 0.89."]}, "run_times": {"this_property": ["r²SCAN relaxation in a fixed cell, 5 runs (6 atoms, 1,014 k-points, spin-polarised, 1 step): 6 to 20 s each on 16 vCPUs (Intel Xeon), summing to 69 s."]}}